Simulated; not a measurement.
{"formula": "Y2Ni12Si7", "space_group": "P-6", "property": "Bader charges", "method": {"name": "r²SCAN, with Bader's analysis of the density", "program": "our DFT code", "known_error": "In our tests on over 100 crystals, our DFT code's and VASP's mean charges of an element differed by 0.01 e in the median, and by about 0.3 e at most, in perchlorates, where our DFT code's match a calculation with all the electrons."}, "notes": ["Sites are numbered by element in the order of the structure's list, and are given only where an element's atoms differ by 0.05 e or more.", "A Bader charge is not an oxidation state: in a salt it's usually smaller, and in an alloy it also counts how the atoms share the space.", "Our own script averages the atoms' charges, and gives any maximum of the density on a bond between two like atoms of a non-metal or metalloid to those atoms.", "Electrons between the atoms, as in an electride, count as an atom's unless the density has a maximum there."], "values": {"mean_charges_e": {"Y": 1.72, "Ni": -0.4, "Si": 0.2}, "charges_of_unlike_sites_e": {"Ni1": -0.56, "Ni2": -0.53, "Ni3": -0.47, "Ni4": -0.04, "Si1": 0.56, "Si2": 0.12, "Si3": 0.15}, "mean_basin_volumes_Å3": {"Y": 13.7, "Ni": 12.4, "Si": 12.6}}, "structure": {"cell": {"a": 9.129, "c": 3.664}, "sites": [["Y", "1a", 0, 0, 0], ["Y", "1d", "1/3", "2/3", 0.5], ["Ni", "3j", 0.1105, 0.3886, 0], ["Ni", "3j", 0.3888, 0.2031, 0], ["Ni", "3k", 0.0396, 0.7583, 0.5], ["Ni", "3k", 0.5537, 0.1273, 0.5], ["Si", "1e", "2/3", "1/3", 0], ["Si", "3j", 0.0604, 0.6114, 0], ["Si", "3k", 0.2656, 0.0341, 0.5]], "relaxed_in": "r²SCAN", "starting_structure": "a calculated one from the Alexandria database"}, "ground_state": {"method": "r²SCAN", "program": "our DFT code", "energy_above_hull_meV_per_atom": 13, "magnetic_order": "none"}, "run_times": {"this_property": ["Our DFT code, r²SCAN single point with Bader charges (21 atoms, 504 k-points): 59 s on 16 vCPUs (AMD EPYC)."]}}